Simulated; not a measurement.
{"formula": "CaMgPt2Ga", "space_group": "I-4m2", "property": "orbital make-up of the electronic states", "method": {"name": "r²SCAN, with Löwdin's projections of the states", "program": "our DFT code", "known_error": "In our tests on 61 crystals, our DFT code and VASP agreed within 0.05 eV on a centre and 1 point on a share nine times in ten, but another choice of orbitals often changes a share by 10 to 60% of itself, and typically moves a centre by 0.1 eV, or by 0.3 for an early metal's d and 0.7 for a metal's p."}, "notes": ["Our DFT code projects the states on free atoms' orbitals, made orthogonal by Löwdin's method, and our own script averages over energy, so counts and shares are approximate.", "A shell's centre is the mean energy of the middle 80% of its filled states, over all its element's atoms, and its marks are the means around their 10% and 90% points. Its count includes its share of the bonds, so a formally empty shell has one too.", "Energies are from the Fermi level, and states are counted down to −12 eV, or −17 for Ga 4s and Ga 4p. A shell may have gaps between its marks, so its centre is a mean and needn't be a level. Weight in a distant band can pull a mark far out, and the centre too.", "Densities of states are of both spins, and are converged to about 5%, except beside narrow peaks and in dips. Those at the Fermi level are averaged over about 0.1 eV, so beside a steep edge they take in its tail.", "The rest of the states lies in shells that aren't named, such as most elements' outer s, or in no orbital, as between the atoms. Most metals' empty p shells aren't projected on, so their neighbours' counts and shares take in part of that weight.", "The empty d shell of Ca is projected on for the shares, and not for the counts.", "The d shell of Ca is wide enough to take in part of the neighbours' states, so its weight at the Fermi level can be too high.", "These states are calculated without spin–orbit coupling, which would split Pt 5d."], "values": {"filled_shells": {"Pt 5d": {"electrons_per_atom": 9.3, "centre_eV": -3.38, "lower_mark_eV": -4.6, "upper_mark_eV": -2.1}, "Ga 4s": {"electrons_per_atom": 1.5, "centre_eV": -6.72, "lower_mark_eV": -8.7, "upper_mark_eV": -1.4}, "Ga 4p": {"electrons_per_atom": 2.6, "centre_eV": -3.5, "lower_mark_eV": -5.9, "upper_mark_eV": -0.5}}, "states_at_the_fermi_level_per_eV_per_atom": 0.36, "mean_states_per_eV_per_atom_in_ranges_from_the_fermi_level": {"−1.5 to 0 eV": 0.32, "−0.3 to 0 eV": 0.4, "0 to 0.3 eV": 0.36, "0 to 1.5 eV": 0.44}, "shares_at_the_fermi_level_percent": {"Ga 4p": 29, "Pt 5d": 23, "Ca 3d": 14, "Ga 4s": 4, "the rest": 30}, "states_at_the_fermi_level_per_eV_per_atom_of_its_element": {"Ca 3d": 0.25, "Pt 5d": 0.21, "Ga 4s": 0.08, "Ga 4p": 0.51}}, "structure": {"cell": {"a": 4.072, "c": 11.713}, "sites": [["Ca", "2a", 0, 0, 0], ["Mg", "2c", 0, 0.5, 0.25], ["Pt", "4e", 0, 0, 0.3876], ["Ga", "2d", 0, 0.5, 0.75]], "relaxed_in": "r²SCAN", "starting_structure": "a calculated one from the Alexandria database"}, "ground_state": {"method": "r²SCAN", "program": "our DFT code", "energy_above_hull_meV_per_atom": 50, "magnetic_order": "none"}, "notes_on_the_results": {"notes": ["Within 1.5 eV of the Fermi level the density of states, per eV and atom and averaged over about 0.1 eV, is highest (0.53) at the upper end of that range. Within 1.5 eV of the Fermi level it is lowest (0.26) at −0.95 eV."]}, "run_times": {"this_property": ["Our DFT code, r²SCAN single point with density of states, 2 runs (5 atoms, 9×9×9 k-mesh, 17×17×17 k-mesh for the density of states): 75 to 77 s each on 4 vCPUs (Intel Xeon).", "Of these, the runs added for the analysis of the shells (methods run: r²SCAN) used 5.0 vCPU-minutes.", "Of these, the runs added for the analysis of the Fermi level (methods run: r²SCAN) used 5.1 vCPU-minutes.", "A calculation may also rest on runs that weren't added for it."]}}